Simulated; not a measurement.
{"formula": "Fe2PtCu", "space_group": "P4/mmm", "property": "relaxed structure and formation energy", "method": {"name": "r²SCAN", "program": "dft", "known_error": "On magnetic metals in our tests, it missed measured formation enthalpies by 0.08 eV per atom and volumes by 2% on average. Its competing phases and elements may have used any of our builds. Put on one zero, their energies agreed within 0.13 meV per atom in nine of ten, but about one magnetic run in fifty ended in another state."}, "notes": ["A learned potential took the relaxation's first steps, and DFT finished it. No distortion of lower symmetry was looked for, except any that an order of spins or orbitals brings, so the crystal may be unstable against one.", "The values with spin–orbit coupling rest on a further run, with no atom moved and the spins started along c. All the others leave it out.", "The hull is built from a list of measured and predicted phases of these elements, in the same method. Most of those were relaxed by a learned potential and then loosely by DFT, which in a few left the potential's cell as it was.", "In our tests the cohesive energies of 22 transition metals missed by 0.4 eV per atom on average, and a compound carries its elements' errors in proportion.", "The states at the Fermi level are averaged over about 0.1 eV.", "The formation energy is relative to ferromagnetic bcc Fe, fcc Pt and fcc Cu.", "Our list of phases has no other structure of this formula, so none was compared.", "r²SCAN puts the magnetic metals Cr, Fe and Co too low in energy beside many of their compounds, so one that has been made can seem unstable, most of all where that element is among its competing phases. In our tests, the formation energies of CoSb, Co₂P, Zr₂Co, HfCo₂, FeGe, FeSi and Cr₃Si lay about 0.1 to 0.2 eV per atom above measured ones, but those of Pt's alloys with Cr or Fe (CrPt₃, FePt, FePt₃ and Fe₃Pt) lay about as far below.", "r²SCAN can give a metal moments that are too large, or that the real one lacks, and can choose the wrong order."], "values": {"formation_energy_eV_per_atom": -0.165, "energy_above_hull_meV_per_atom": 27, "cohesive_energy_eV_per_atom": 4.89, "band_gap_eV": 0.0, "states_at_fermi_level_per_eV_per_atom": 0.53, "unenhanced_sommerfeld_coefficient_mJ_per_K2_per_mol_of_atoms": 1.26, "density_g_per_cm3": 11.97, "volume_Å3_per_atom": 12.84, "magnetic_order": "ferromagnetic", "kind_of_order_is_decided_in_this_method": true, "net_moment_μB_per_formula_unit": 6.47, "formation_energy_with_spin_orbit_eV_per_atom": -0.161, "band_gap_with_spin_orbit_eV": 0.0, "states_at_fermi_level_with_spin_orbit_per_eV_per_atom": 0.54, "dimensions_of_bonding": 3, "is_polar": false, "nearest_neighbours_Å": {"Fe–Fe": 2.58, "Pt–Cu": 2.58}, "neighbours": {"Fe": "4 Fe at 2.58 Å, 4 Pt at 2.65 Å and 4 Cu at 2.65 Å [cuboctahedron]", "Pt": "4 Cu at 2.58 Å and 8 Fe at 2.65 Å [cuboctahedron]", "Cu": "4 Pt at 2.58 Å and 8 Fe at 2.65 Å [cuboctahedron]"}, "shortest_distances_of_other_pairs_Å": {"Pt–Pt": 3.65, "Cu–Cu": 3.65}, "lowest_mixture_of_other_formulas": [{"formula": "Fe3Pt", "space_group": "Pm-3n", "share_of_atoms": 0.625, "formation_energy_eV_per_atom": -0.207, "structure_is_from": "Alexandria"}, {"formula": "PtCu7", "space_group": "Fm-3m", "share_of_atoms": 0.25, "formation_energy_eV_per_atom": -0.088, "structure_is_from": "Alexandria"}, {"formula": "FePt2Cu", "space_group": "I4/mmm", "share_of_atoms": 0.125, "formation_energy_eV_per_atom": -0.327, "structure_is_from": "OQMD"}], "energy_above_that_mixture_meV_per_atom": 27}, "structure": {"cell": {"a": 3.651, "c": 3.853}, "sites": [["Fe", "2e", 0, 0.5, 0.5], ["Pt", "1a", 0, 0, 0], ["Cu", "1c", 0.5, 0.5, 0]], "relaxed_in": "r²SCAN", "before_relaxation": {"source": "a calculated one from the Alexandria database", "space_group": "P4/mmm", "cell": {"a": 3.679, "c": 3.857}, "sites": [["Fe", "2e", 0, 0.5, 0.5], ["Pt", "1a", 0, 0, 0], ["Cu", "1c", 0.5, 0.5, 0]]}}, "notes_on_the_results": {"notes": ["The Fe₃Pt in the mixture lies 52 meV per atom below a measured form, which is in space group Pm-3m (COD 1523353)."]}, "run_times": {"relaxation_and_ground_state": ["The learned potential PET-OMat, first guess at the structure, which DFT may not use (4 atoms): 9 s on 4 vCPUs (AMD EPYC).", "r²SCAN single point, 14 runs: from 5 s (4 atoms, 192 k-points, spin-polarised) to 35 s (16 atoms, 216 k-points, spin-polarised, light settings) on 4 vCPUs (AMD EPYC), summing to 3.9 min.", "r²SCAN single point (16 atoms, 256 k-points, spin-polarised, light settings): 15 s on 16 vCPUs (AMD EPYC).", "r²SCAN relaxation (4 atoms, 686 k-points, spin-polarised, 6 steps): 17 s on 4 vCPUs (AMD EPYC).", "r²SCAN relaxation, 4 runs (spin-polarised): from 12 s (8 atoms, 384 k-points, 5 steps) to 25 s (16 atoms, 180 k-points, 6 steps) on 16 vCPUs (AMD EPYC), summing to 74 s.", "r²SCAN single point (4 atoms, 810 k-points, spin-polarised, light settings): 2.5 min on 4 vCPUs (AMD EPYC).", "r²SCAN single point with band energies (4 atoms, 3,888 k-points, bands at 356 k-points, spin-polarised): 12 s on 16 vCPUs (AMD EPYC).", "r²SCAN single point with density of states (4 atoms, 2,662 k-points, spin-polarised): 29 s on 4 vCPUs (AMD EPYC).", "r²SCAN+SOC single point with density of states (4 atoms, 2,662 k-points): 21 s on 16 vCPUs (AMD EPYC).", "Together these used 62 vCPU-minutes."]}}